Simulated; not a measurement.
{"reaction": "In(acnac) → In + acnac", "what": "Loss of acnac from (4-methylamino-3-penten-2-onato)indium as a radical, in the gas", "ligands": {"acnac": "4-methylamino-3-penten-2-onato"}, "about": "Each species is calculated as one uncharged molecule in vacuum, in its lowest form found, whatever its form in a real solid, liquid or vapour. Molecules are chosen to fill series, and some have never been made.", "series": ["Loss of acnac from M(acnac) as a radical, in the gas", "Loss of X from InX as a radical, in the gas"], "method": {"program": "The DFT code, in Gaussian basis sets, with all electrons and scalar relativity (X2C).", "structures": "Shapes, conformers and spins were searched with the learned potential OrbMol-v2. The lowest few of each spin were then relaxed in PBE0-D3(BJ), which also gave the harmonic vibrations. That used x2c-TZVPPall on C and H, and the energies' basis on other atoms.", "energies": "Single points on those structures, each with a search for lower electronic states, in x2c-TZVPPall (quadruple zeta from K on) with added diffuse functions, and with no counterpoise correction. Open shells are unrestricted, and so is a singlet where that lowers it. Each species has the spin that is lowest in ωB97M-V, which is the main method. ωB97M(2) is a double hybrid.", "CCSD(T)": "On restricted Hartree–Fock orbitals, in x2c-TZVPPall, plus MP2's change on going to x2c-QZVPPall with added diffuse functions. Hf to Hg instead have cc-pwCVTZ-PP and cc-pwCVQZ-PP, with core potentials. The valence is correlated, with any shells just under it, and the rest is frozen. It isn't extrapolated to a complete basis.", "thermal_terms": "An ideal gas at 1 bar, of rigid rotors with PBE0-D3(BJ)'s unscaled harmonic vibrations. The entropy of modes under about 100 cm⁻¹ is damped by Grimme's formula. Only one conformer counts, so entropies and free energies of floppy molecules are rough. All the methods share these terms, and the spin–orbit shift.", "charges_and_bond_orders": "Intrinsic charges and spin populations come from the DFT code's own form of intrinsic atomic orbitals, and bond orders are Wiberg–Mayer indices in similar orbitals.", "spin_orbit_coupling": "Only degenerate radicals' first-order lowering is counted, from their PBE0 orbitals, or for a free atom from the DFT code's built-in PBE atom."}, "check_against_measurements": "This reaction counts as unchecked, as the check had too few cases like it. On 36 measured main-group bond enthalpies (nearly all to H, halogens or alkyls, and none of them to Ga or In), ωB97M-V is off by a mean of 10 kJ/mol (3.1%), and passes the marks that were set beforehand.", "check_of_the_search": "Of 139 random reactions that were searched again, with 2.5 times the effort and other random starts, 0 of 263 species and 2 of 32 saddles came out over 4 kJ/mol lower. The largest fall in a barrier was 41 kJ/mol (13%). The reaction enthalpies moved by a mean of 0.1 kJ/mol (0.04%). That leaves out 1 whose repeat hadn't ended.", "doubts": ["In has a degenerate ground state, whose spin–orbit lowering (about 19 kJ/mol to first order) is treated only roughly, and may be missed in part or wholly. Every method shares that error."], "products_less_reactants": {"enthalpy_at_298_K_kJ_per_mol": {"ωB97M-V": 342.7, "PBE0-D3(BJ)": 337.1, "r²SCAN-D4": 342.3, "ωB97M(2)": 352.9, "CCSD(T)": 345.5}, "agreement": "The 5 values agree on its sign. They span 16 kJ/mol, or 5% of ωB97M-V's.", "its_parts_kJ_per_mol": {"ωB97M-V electronic energy": 367.5, "spin–orbit shift": -18.9, "PBE0-D3(BJ) zero-point energy": -9.1, "heating to 298 K": 3.1}, "PBE0-D3(BJ)_entropy_at_298_K_J_per_mol_K": 144, "ωB97M-V_Gibbs_energy_at_1_bar_kJ_per_mol": {"298 K": 300, "500 K": 271, "700 K": 243}, "D3(BJ)_dispersion's_part_of_PBE0's_value_kJ_per_mol": 11.8}, "the_broken_bond_in_PBE0-D3(BJ)": {"ligand": "acnac", "binds": "by 2 of its 2 possible donor atoms", "distances_Å": {"In–N": 2.305, "In–O": 2.188}, "sum_of_those_bonds'_orders": 0.98, "ligand's_intrinsic_charge_e": -0.42, "ligand's_Bader_charge_e": -0.69, "electronic_energy_to_part_the_unrelaxed_fragments_kJ_per_mol": 414, "their_relaxation_afterwards_kJ_per_mol": {"the rest": 0, "the ligand": -53}}, "ceilings_on_the_rate": {"method": "A rough ceiling, as no path was searched: the equilibrium constant, times the rate at which the two products would rejoin if every collision of hard spheres 5 Å across did so, and at most kT/h. A barrier to rejoining, a change of spin or the need to line up makes the real rate lower, perhaps by powers of ten. It's the forward rate alone, in the high-pressure limit, so a small molecule at a reactor's pressure can be far slower, and a surface far faster. The rates aren't checked against measurements, and an error of 10 kJ/mol changes one 8-fold at 300 °C. The methods share their entropies, whose error can be tenfold too, and isn't in the spread.", "200 °C": {"log10_of_the_rate_per_s": {"ωB97M-V": -20.6, "PBE0-D3(BJ)": -20.0, "r²SCAN-D4": -20.6, "ωB97M(2)": -21.8, "CCSD(T)": -21.0}, "spread_across_methods_in_powers_of_ten": 1.7, "in_ωB97M-V": {"set_by": "the products' parting", "ΔH_kJ_per_mol": 343, "log10_of_the_prefactor_of_exp(−ΔH/RT)_per_s": 17.2}}, "300 °C": {"log10_of_the_rate_per_s": {"ωB97M-V": -14.1, "PBE0-D3(BJ)": -13.6, "r²SCAN-D4": -14.1, "ωB97M(2)": -15.0, "CCSD(T)": -14.4}, "spread_across_methods_in_powers_of_ten": 1.4, "in_ωB97M-V": {"set_by": "the products' parting", "ΔH_kJ_per_mol": 343, "log10_of_the_prefactor_of_exp(−ΔH/RT)_per_s": 17.2}}, "400 °C": {"log10_of_the_rate_per_s": {"ωB97M-V": -9.5, "PBE0-D3(BJ)": -9.1, "r²SCAN-D4": -9.5, "ωB97M(2)": -10.3, "CCSD(T)": -9.7}, "spread_across_methods_in_powers_of_ten": 1.2, "in_ωB97M-V": {"set_by": "the products' parting", "ΔH_kJ_per_mol": 343, "log10_of_the_prefactor_of_exp(−ΔH/RT)_per_s": 17.1}}}, "species": [{"species": "In(acnac)", "name": "(4-methylamino-3-penten-2-onato)indium", "formula": "C6H10InNO", "spin": "singlet", "spins_tried": ["singlet", "triplet"], "starts_relaxed": {"by the learned potential": 30, "by DFT, until clearly higher": 2}, "in_PBE0-D3(BJ)": {"bonds_to_the_centre": [{"ligand": "acnac", "count": 1, "binds": "by 2 of its 2 possible donor atoms", "distances_Å": {"In–N": 2.305, "In–O": 2.188}, "sum_of_those_bonds'_orders": 0.98, "ligand's_intrinsic_charge_e": -0.42}], "angles_degrees": {"N–In–O": [82]}, "centre's_charge_e": {"intrinsic": 0.42, "Bader": 0.69}, "dipole_moment_D": 2.89, "highest_filled_level_eV": -6.06, "orbital_gap_eV": 5.05, "zero_point_energy_kJ_per_mol": 400.2, "entropy_at_298_K_J_per_mol_K": 434, "strongest_harmonic_infrared_bands_[cm⁻¹,km/mol]": [[1430, 143], [1458, 92], [1517, 114], [1576, 462], [1642, 395]], "atoms_Å": "In 0.000 0.000 0.000; C -2.752 -3.509 1.388; C -1.809 -2.338 1.414; N -1.426 -1.788 0.286; C -1.928 -2.331 -0.957; C -1.395 -1.906 2.695; C -0.539 -0.862 3.013; C -0.242 -0.584 4.459; O 0.044 -0.087 2.186; H -2.979 -3.855 2.393; H -2.322 -4.339 0.822; H -3.688 -3.240 0.892; H -3.019 -2.270 -1.033; H -1.645 -3.378 -1.106; H -1.512 -1.760 -1.790; H -1.798 -2.460 3.530; H -0.754 -1.267 5.134; H 0.836 -0.653 4.622; H -0.533 0.442 4.693"}}, {"species": "In", "name": "indium atom", "formula": "In", "spin": "doublet", "⟨S²⟩_in_ωB97M-V": 0.753, "spins_tried": ["doublet", "quartet"], "in_PBE0-D3(BJ)": {"centre's_intrinsic_spin_population": 1.0, "dipole_moment_D": 0.0, "highest_filled_level_eV": -3.6, "orbital_gap_eV": 1.68, "zero_point_energy_kJ_per_mol": 0.0, "entropy_at_298_K_J_per_mol_K": 174, "atoms_Å": "In 0.000 0.000 0.000"}}, {"species": "acnac", "name": "the neutral radical of the 4-methylamino-3-penten-2-onato ligand", "formula": "C6H10NO", "smiles": "C[N]C(C)=CC(C)=O", "spin": "doublet", "⟨S²⟩_in_ωB97M-V": 0.788}], "run_times": ["search over shapes, conformers and spins, with the learned potential OrbMol-v2, 2 runs (18 to 19 atoms): 53 to 86 s each on 4 vCPUs (AMD EPYC, Intel Xeon).", "PBE0-D3(BJ) relaxations and vibrations, in the DFT code, 2 runs (18 to 19 atoms): 93 to 277 s each on 8 vCPUs (AMD EPYC).", "single points in four functionals, with PBE0's charges and bond orders, in the DFT code, 2 runs (18 to 19 atoms): 47 to 148 s each on 8 vCPUs (AMD EPYC).", "PBE0-D3(BJ) relaxations and vibrations, in the DFT code (1 atoms): 20 s on 4 vCPUs (AMD EPYC).", "single points in four functionals, with PBE0's charges and bond orders, in the DFT code (1 atoms): 30 s on 4 vCPUs (AMD EPYC).", "PBE0 single points without and with spin–orbit coupling, in the DFT code (19 atoms): 20 s on 8 vCPUs (AMD EPYC).", "CCSD(T) in a triple-zeta basis, and MP2 in a quadruple-zeta one, in the DFT code, 2 runs (18 to 19 atoms): 277 to 730 s each on 32 vCPUs (AMD EPYC).", "PBE0 single points without and with spin–orbit coupling, in the DFT code, 2 runs (1 to 18 atoms): 10 to 147 s each on 4 vCPUs (AMD EPYC).", "CCSD(T) in a triple-zeta basis, and MP2 in a quadruple-zeta one, in the DFT code (1 atoms): 14 s on 4 vCPUs (AMD EPYC).", "CCSD(T) in a triple-zeta basis, and MP2 in a quadruple-zeta one, in the DFT code, in which at least one calculation stopped for want of memory (18 atoms): 170 s on 16 vCPUs (AMD EPYC).", "PBE0-D3(BJ) single points of the two unrelaxed fragments, in the DFT code (18 atoms): 13 s on 4 vCPUs (AMD EPYC)."]}